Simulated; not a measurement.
{"material": "monolayer Bi₂Se₃ on Ti(10-10)", "family": "contacts to monolayer semiconductors", "design": {"channel": "Bi2Se3", "contact": "Ti", "face": "(10-10)"}, "system": "monolayer Bi₂Se₃ on Ti(10-10)", "channel": "Bi₂Se₃", "contact": "Ti", "contact_structure": "hcp", "contact_face": "(10-10)", "method": "One unstrained sheet on a slab of the contact, relaxed in r²SCAN+rVV10 by our DFT code, with 0.1 eV of Gaussian smearing, from a structure that the learned potential PET-MAD had chosen and relaxed. The Fermi level and the electrostatic potential are from r²SCAN+rVV10 single points in our DFT code. The work of separation is from r²SCAN+rVV10 single points on the whole and its two parts, in our DFT code. The free sheet's HSE06 band edges, from our DFT code, with spin–orbit shifts from HSE06 runs with and without the coupling in our DFT code, are placed by the electrostatic potential at the sheet's innermost atoms. The values are the cells' weighted mean. The check against measurements used spin–orbit shifts from r²SCAN+rVV10 in VASP, and wasn't repeated with the shifts that are used here.", "check_against_measurements": {"summary": "Against published spectra of 18 monolayers on clean conductors (such as those of Bruix et al.), hole barriers were 0.20 eV off (root mean square, and 0.64 at worst), and the change from one channel to another 0.13 eV off, while three monolayer transistors' electron barriers (Xing et al. and Liu et al.) were 0.16 to 0.63 eV under the calculated ones. The change from one contact to another is much less sure: in those spectra it was 0.23 eV off, no better than predicting no change (0.20), and in devices, mostly of thicker flakes that were calculated as one sheet, it was 0.34 eV off against 0.42, a gain that rests on one laboratory's series, with only 5 of 14 large calculated changes measured at half their size or more. One more measured contact gave no result, as its relaxation didn't settle. A later comparison, with one spectrum each of MoSSe, WSSe, PtTe₂, phosphorene, arsenene and PbI₂ (such as that of Sakano et al.), was worse: their hole barriers were 0.38 eV off (0.73 for phosphorene), and a change of channel 0.41 eV, against 0.73 for predicting none. Beyond those, only the dichalcogenides of Mo and W, PtSe₂, InSe and GaSe were compared. The other properties, the metallic compounds and most of the other contacts weren't.", "properties": {"electron barrier": {"bar": "missed, with an error of 0.23 eV in a change of contact in spectra, against 0.20 for predicting no change, though it met the bar in devices and, over all the spectra, for a change of channel", "least_change_taken_as_resolved": "0.45 eV"}, "hole barrier": {"bar": "missed, with an error of 0.23 eV in a change of contact in spectra, against 0.20 for predicting no change, though it met the bar in devices and, over all the spectra, for a change of channel", "least_change_taken_as_resolved": "0.45 eV"}}, "failed": {"a barrier's change between two contacts, against spectra": "an error in a change of 0.23 eV, against a bar of 0.40 and 0.20 for predicting no change, though it beat that against devices"}}, "limits": "This is an ideal, clean and static contact to an undoped sheet, unlike a metal that is evaporated straight onto one. The free sheet's edges are moved rigidly, which leaves out the contact's screening of the gap and the mixing of their states. Barriers read from transistors can be far lower. Only pure Fe, Co and Ni have spin, and no charge density wave is looked for, though a contact's free top layer can relax into one. The sheet can shift one thin slab's work function by up to about 0.3 eV.", "caution": "Some of these results are doubtful; see the notes after them.", "definitions": "The electron barrier is the sheet's conduction edge less the Fermi level, and the hole barrier the Fermi level less its valence edge. The spacing is between the two facing planes of atoms. The work of separation parts the two without letting either relax.", "free_sheet": {"structure": "quintuple layer", "lattice_A": [4.129, 4.129], "ionisation_energy_eV": 6.283, "electron_affinity_eV": 5.511}, "values": {"electron_barrier_eV": -0.444, "hole_barrier_eV": 1.216, "work_function_of_slab_underside_eV": 3.846, "vacuum_level_change_on_adding_sheet_eV": 1.328, "rigid_work_of_separation_J_per_m2": 6.063, "spacing_between_outer_planes_A": 1.102}, "cells": [{"contact_thickness": "8 planes", "contact_strains": [-0.0021, -0.0165], "area_A2": 132.91, "weight": 0.5, "values": {"electron_barrier_eV": -0.607, "hole_barrier_eV": 1.378, "work_function_of_slab_underside_eV": 3.806, "vacuum_level_change_on_adding_sheet_eV": 1.22, "rigid_work_of_separation_J_per_m2": 6.087, "spacing_between_outer_planes_A": 1.144}, "largest_force_eV_per_A": 0.03, "structure_from_learned_potential": {"cell_A": [[-2.065, 10.729, 0.0], [-12.388, 0.0, 0.0], [0.0, 0.0, 32.599]], "symbols": ["Bi", "Bi", "Se", "Se", "Se", "Bi", "Bi", "Se", "Se", "Se", "Bi", "Bi", "Se", "Se", "Se", "Bi", "Bi", "Se", "Se", "Se", "Bi", "Bi", "Se", "Se", "Se", "Bi", "Bi", "Se", "Se", "Se", "Bi", "Bi", "Se", "Se", "Se", "Bi", "Bi", "Se", "Se", "Se", "Bi", "Bi", "Se", "Se", "Se", "Ti", "Ti", "Ti", "Ti", "Ti", "Ti", "Ti", "Ti", "Ti", "Ti", "Ti", "Ti", "Ti", "Ti", "Ti", "Ti", "Ti", "Ti", "Ti", "Ti", "Ti", "Ti", "Ti", "Ti", "Ti", "Ti", "Ti", "Ti", "Ti", "Ti", "Ti", "Ti", "Ti", "Ti", "Ti", "Ti", "Ti", "Ti", "Ti", "Ti", "Ti", "Ti", "Ti", "Ti", "Ti", "Ti", "Ti", "Ti", "Ti", "Ti", "Ti", "Ti", "Ti", "Ti", "Ti", "Ti", "Ti", "Ti", "Ti", "Ti", "Ti", "Ti", "Ti", "Ti", "Ti", "Ti", "Ti", "Ti", "Ti", "Ti", "Ti", "Ti", "Ti", "Ti", "Ti", "Ti", "Ti", "Ti", "Ti", "Ti"], "positions_A": [[-21.332, 9.175, 23.988], [-19.626, 10.45, 20.487], [-21.445, 11.552, 22.185], [-20.147, 8.847, 17.685], [-19.237, 10.249, 25.47], [-23.525, 12.663, 24.115], [-21.199, 13.185, 18.633], [-23.283, 15.116, 22.218], [-23.16, 11.194, 16.657], [-21.265, 14.048, 25.599], [-25.437, 16.367, 23.965], [-22.861, 16.763, 20.118], [-25.496, 18.664, 21.933], [-24.982, 17.228, 16.683], [-23.54, 17.469, 25.576], [-17.213, 9.153, 23.928], [-14.821, 10.752, 19.148], [-17.397, 11.65, 21.738], [-17.008, 9.204, 16.885], [-15.188, 10.421, 25.466], [-19.382, 12.831, 23.916], [-16.423, 13.34, 19.8], [-19.342, 15.148, 22.161], [-18.515, 11.949, 17.723], [-17.274, 14.054, 25.531], [-21.384, 16.274, 23.988], [-19.987, 15.835, 19.579], [-21.383, 18.825, 21.916], [-21.563, 16.061, 16.659], [-19.072, 17.644, 25.461], [-13.072, 9.156, 23.814], [-11.918, 11.455, 19.783], [-13.071, 11.7, 22.233], [-13.862, 7.914, 17.13], [-11.072, 10.3, 25.56], [-15.249, 12.811, 24.118], [-11.73, 14.298, 18.598], [-15.019, 15.002, 21.646], [-14.202, 12.702, 16.626], [-13.204, 13.919, 25.589], [-17.179, 16.405, 23.864], [-15.093, 17.499, 20.505], [-17.124, 18.686, 21.77], [-17.948, 15.39, 16.765], [-15.154, 17.561, 25.475], [-0.164, -0.511, 16.012], [-0.997, 5.631, 15.875], [-2.358, 1.199, 15.887], [-3.627, 6.997, 15.844], [-5.226, 2.393, 15.837], [-6.426, 7.595, 15.864], [-8.068, 3.046, 15.954], [-9.193, 8.602, 15.756], [-10.767, 4.07, 15.852], [-12.004, 9.188, 15.813], [-13.971, 7.999, 14.422], [-12.923, 2.727, 14.402], [-4.396, 9.248, 14.384], [-3.002, 3.76, 14.504], [-6.831, 10.349, 15.526], [-5.658, 4.879, 14.655], [-7.281, 0.454, 14.575], [-8.623, 5.885, 14.695], [-10.257, 1.43, 14.768], [-11.332, 6.932, 14.359], [-13.111, 10.192, 13.237], [-12.079, 4.828, 13.237], [-1.342, 0.536, 13.237], [-2.374, 5.901, 13.237], [-4.026, 1.609, 13.237], [-5.059, 6.974, 13.237], [-6.71, 2.682, 13.237], [-7.743, 8.046, 13.237], [-9.394, 3.755, 13.237], [-10.427, 9.119, 13.237], [-12.595, 7.51, 12.051], [-11.562, 2.146, 12.051], [-2.891, 8.583, 12.051], [-1.858, 3.219, 12.051], [-5.575, 9.656, 12.051], [-4.542, 4.292, 12.051], [-8.259, 10.729, 12.051], [-7.227, 5.364, 12.051], [-8.878, 1.073, 12.051], [-9.911, 6.437, 12.051], [-11.769, 9.656, 10.524], [-10.737, 4.292, 10.524], [0.0, 0.0, 10.524], [-1.032, 5.364, 10.524], [-2.684, 1.073, 10.524], [-3.716, 6.437, 10.524], [-5.368, 2.146, 10.524], [-6.401, 7.51, 10.524], [-8.052, 3.219, 10.524], [-9.085, 8.583, 10.524], [-11.253, 6.974, 9.458], [-10.22, 1.609, 9.458], [-13.937, 8.046, 9.458], [-12.905, 2.682, 9.458], [-4.233, 9.119, 9.458], [-3.2, 3.755, 9.458], [-6.917, 10.192, 9.458], [-5.884, 4.828, 9.458], [-7.536, 0.536, 9.458], [-8.569, 5.901, 9.458], [-10.427, 9.119, 7.981], [-9.394, 3.755, 7.981], [-13.111, 10.192, 7.981], [-12.079, 4.828, 7.981], [-1.342, 0.536, 7.981], [-2.374, 5.901, 7.981], [-4.026, 1.609, 7.981], [-5.059, 6.974, 7.981], [-6.71, 2.682, 7.981], [-7.743, 8.046, 7.981], [-9.911, 6.437, 7.0], [-8.878, 1.073, 7.0], [-12.595, 7.51, 7.0], [-11.562, 2.146, 7.0], [-2.891, 8.583, 7.0], [-1.858, 3.219, 7.0], [-5.575, 9.656, 7.0], [-4.542, 4.292, 7.0], [-8.259, 10.729, 7.0], [-7.227, 5.364, 7.0]]}, "structure_after_dft": {"cell_A": [[-2.065, 10.729, 0.0], [-12.388, 0.0, 0.0], [0.0, 0.0, 32.599]], "symbols": ["Bi", "Bi", "Se", "Se", "Se", "Bi", "Bi", "Se", "Se", "Se", "Bi", "Bi", "Se", "Se", "Se", "Bi", "Bi", "Se", "Se", "Se", "Bi", "Bi", "Se", "Se", "Se", "Bi", "Bi", "Se", "Se", "Se", "Bi", "Bi", "Se", "Se", "Se", "Bi", "Bi", "Se", "Se", "Se", "Bi", "Bi", "Se", "Se", "Se", "Ti", "Ti", "Ti", "Ti", "Ti", "Ti", "Ti", "Ti", "Ti", "Ti", "Ti", "Ti", "Ti", "Ti", "Ti", "Ti", "Ti", "Ti", "Ti", "Ti", "Ti", "Ti", "Ti", "Ti", "Ti", "Ti", "Ti", "Ti", "Ti", "Ti", "Ti", "Ti", "Ti", "Ti", "Ti", "Ti", "Ti", "Ti", "Ti", "Ti", "Ti", "Ti", "Ti", "Ti", "Ti", "Ti", "Ti", "Ti", "Ti", "Ti", "Ti", "Ti", "Ti", "Ti", "Ti", "Ti", "Ti", "Ti", "Ti", "Ti", "Ti", "Ti", "Ti", "Ti", "Ti", "Ti", "Ti", "Ti", "Ti", "Ti", "Ti", "Ti", "Ti", "Ti", "Ti", "Ti", "Ti", "Ti", "Ti", "Ti"], "positions_A": [[-21.718, 9.285, 23.876], [-19.941, 10.592, 20.428], [-21.856, 11.628, 22.083], [-20.19, 8.8, 17.764], [-19.652, 10.358, 25.414], [-23.885, 12.814, 24.005], [-21.195, 13.265, 18.648], [-23.587, 15.26, 22.118], [-23.106, 11.273, 16.691], [-21.681, 14.132, 25.532], [-25.802, 16.507, 23.82], [-23.096, 16.889, 20.001], [-25.904, 18.809, 21.734], [-25.032, 17.312, 16.778], [-23.939, 17.573, 25.479], [-17.598, 9.266, 23.865], [-15.32, 10.98, 18.978], [-17.773, 11.72, 21.773], [-17.038, 8.909, 17.02], [-15.548, 10.554, 25.308], [-19.765, 12.882, 23.861], [-16.92, 13.541, 19.748], [-19.701, 15.235, 22.124], [-18.595, 11.828, 17.656], [-17.664, 14.117, 25.414], [-21.751, 16.39, 23.94], [-20.173, 16.015, 19.554], [-21.779, 18.913, 21.896], [-21.579, 16.018, 16.644], [-19.39, 17.744, 25.396], [-13.453, 9.303, 23.658], [-12.348, 11.451, 19.677], [-13.449, 11.867, 22.099], [-13.815, 8.139, 17.197], [-11.479, 10.437, 25.414], [-15.652, 12.96, 23.956], [-11.735, 14.274, 18.584], [-15.348, 15.139, 21.483], [-14.052, 12.856, 16.59], [-13.6, 14.093, 25.431], [-17.547, 16.536, 23.742], [-15.54, 17.648, 20.365], [-17.576, 18.771, 21.723], [-17.128, 15.368, 17.14], [-15.485, 17.709, 25.324], [-0.169, -0.308, 15.986], [-0.744, 5.83, 15.94], [-2.271, 1.568, 16.073], [-3.558, 6.858, 15.98], [-5.3, 2.324, 15.801], [-6.458, 7.539, 15.928], [-8.072, 3.043, 15.956], [-9.156, 8.663, 15.768], [-10.693, 4.168, 15.854], [-11.968, 9.29, 15.803], [-13.998, 8.037, 14.486], [-12.962, 2.755, 14.415], [-4.338, 9.177, 14.504], [-3.124, 3.837, 14.754], [-6.748, 10.294, 15.504], [-5.774, 4.82, 14.556], [-7.277, 0.418, 14.564], [-8.635, 5.906, 14.653], [-10.23, 1.463, 14.723], [-11.305, 6.982, 14.375], [-13.111, 10.192, 13.33], [-12.079, 4.828, 13.33], [-1.342, 0.536, 13.33], [-2.374, 5.901, 13.33], [-4.026, 1.609, 13.33], [-5.059, 6.974, 13.33], [-6.71, 2.682, 13.33], [-7.743, 8.046, 13.33], [-9.394, 3.755, 13.33], [-10.427, 9.119, 13.33], [-12.595, 7.51, 12.095], [-11.562, 2.146, 12.095], [-2.891, 8.583, 12.095], [-1.858, 3.219, 12.095], [-5.575, 9.656, 12.095], [-4.542, 4.292, 12.095], [-8.259, 10.729, 12.095], [-7.227, 5.364, 12.095], [-8.878, 1.073, 12.095], [-9.911, 6.437, 12.095], [-11.769, 9.656, 10.599], [-10.737, 4.292, 10.599], [0.0, 0.0, 10.599], [-1.032, 5.364, 10.599], [-2.684, 1.073, 10.599], [-3.716, 6.437, 10.599], [-5.368, 2.146, 10.599], [-6.401, 7.51, 10.599], [-8.052, 3.219, 10.599], [-9.085, 8.583, 10.599], [-11.253, 6.974, 9.57], [-10.22, 1.609, 9.57], [-13.937, 8.046, 9.57], [-12.905, 2.682, 9.57], [-4.233, 9.119, 9.57], [-3.2, 3.755, 9.57], [-6.917, 10.192, 9.57], [-5.884, 4.828, 9.57], [-7.536, 0.536, 9.57], [-8.569, 5.901, 9.57], [-10.427, 9.119, 8.039], [-9.394, 3.755, 8.039], [-13.111, 10.192, 8.039], [-12.079, 4.828, 8.039], [-1.342, 0.536, 8.039], [-2.374, 5.901, 8.039], [-4.026, 1.609, 8.039], [-5.059, 6.974, 8.039], [-6.71, 2.682, 8.039], [-7.743, 8.046, 8.039], [-9.911, 6.437, 7.105], [-8.878, 1.073, 7.105], [-12.595, 7.51, 7.105], [-11.562, 2.146, 7.105], [-2.891, 8.583, 7.105], [-1.858, 3.219, 7.105], [-5.575, 9.656, 7.105], [-4.542, 4.292, 7.105], [-8.259, 10.729, 7.105], [-7.227, 5.364, 7.105]]}}, {"contact_thickness": "10 planes", "contact_strains": [-0.0021, -0.0165], "area_A2": 132.91, "weight": 0.5, "values": {"electron_barrier_eV": -0.281, "hole_barrier_eV": 1.053, "work_function_of_slab_underside_eV": 3.885, "vacuum_level_change_on_adding_sheet_eV": 1.437, "rigid_work_of_separation_J_per_m2": 6.039, "spacing_between_outer_planes_A": 1.06}, "largest_force_eV_per_A": 0.024, "structure_from_learned_potential": {"cell_A": [[-2.065, 10.729, 0.0], [-12.388, 0.0, 0.0], [0.0, 0.0, 34.916]], "symbols": ["Bi", "Bi", "Se", "Se", "Se", "Bi", "Bi", "Se", "Se", "Se", "Bi", "Bi", "Se", "Se", "Se", "Bi", "Bi", "Se", "Se", "Se", "Bi", "Bi", "Se", "Se", "Se", "Bi", "Bi", "Se", "Se", "Se", "Bi", "Bi", "Se", "Se", "Se", "Bi", "Bi", "Se", "Se", "Se", "Bi", "Bi", "Se", "Se", "Se", "Ti", "Ti", "Ti", "Ti", "Ti", "Ti", "Ti", "Ti", "Ti", "Ti", "Ti", "Ti", "Ti", "Ti", "Ti", "Ti", "Ti", "Ti", "Ti", "Ti", "Ti", "Ti", "Ti", "Ti", "Ti", "Ti", "Ti", "Ti", "Ti", "Ti", "Ti", "Ti", "Ti", "Ti", "Ti", "Ti", "Ti", "Ti", "Ti", "Ti", "Ti", "Ti", "Ti", "Ti", "Ti", "Ti", "Ti", "Ti", "Ti", "Ti", "Ti", "Ti", "Ti", "Ti", "Ti", "Ti", "Ti", "Ti", "Ti", "Ti", "Ti", "Ti", "Ti", "Ti", "Ti", "Ti", "Ti", "Ti", "Ti", "Ti", "Ti", "Ti", "Ti", "Ti", "Ti", "Ti", "Ti", "Ti", "Ti", "Ti", "Ti", "Ti", "Ti", "Ti", "Ti", "Ti", "Ti", "Ti", "Ti", "Ti", "Ti", "Ti", "Ti", "Ti", "Ti", "Ti", "Ti", "Ti", "Ti", "Ti"], "positions_A": [[-13.205, 3.296, 26.418], [-11.987, 3.777, 21.106], [-13.122, 5.694, 24.344], [-14.562, 3.281, 19.104], [-10.984, 4.615, 27.908], [-15.187, 6.958, 26.198], [-13.242, 8.015, 22.773], [-15.132, 9.224, 24.275], [-14.827, 6.541, 20.518], [-13.203, 8.036, 27.827], [-17.387, 10.408, 26.402], [-15.495, 11.754, 21.149], [-17.074, 12.86, 24.468], [-17.554, 9.019, 19.175], [-15.084, 11.705, 27.916], [-8.993, 3.367, 26.184], [-7.084, 5.27, 22.497], [-9.028, 5.684, 24.348], [-9.197, 1.796, 19.25], [-6.902, 4.461, 27.77], [-11.083, 6.869, 26.435], [-7.969, 8.014, 21.42], [-11.026, 9.294, 24.047], [-11.785, 7.52, 19.302], [-8.982, 8.075, 27.844], [-13.163, 10.564, 26.249], [-11.18, 11.742, 22.832], [-13.151, 12.818, 24.289], [-13.263, 10.142, 20.599], [-11.115, 11.675, 27.865], [-4.858, 3.35, 26.109], [-2.483, 4.1, 22.509], [-4.894, 5.671, 24.134], [-5.379, 4.616, 19.317], [-2.916, 4.45, 27.805], [-6.97, 6.841, 26.234], [-5.576, 9.627, 22.263], [-6.929, 9.358, 24.593], [-8.92, 5.577, 19.596], [-4.875, 8.068, 27.863], [-9.084, 10.544, 26.334], [-6.364, 12.398, 21.248], [-9.096, 12.798, 24.267], [-8.492, 10.586, 19.281], [-7.011, 11.675, 27.83], [-0.013, 0.002, 18.371], [-0.976, 5.428, 18.676], [-2.694, 0.905, 18.515], [-3.821, 6.625, 18.485], [-5.301, 2.042, 18.453], [-6.727, 7.008, 18.669], [-7.738, 3.61, 18.4], [-9.218, 8.26, 18.6], [-10.692, 4.061, 18.495], [-11.766, 9.948, 18.53], [-13.755, 8.028, 17.32], [-12.976, 2.719, 17.194], [-4.026, 9.032, 16.99], [-3.428, 3.879, 17.107], [-6.894, 10.012, 17.329], [-6.004, 4.938, 16.891], [-7.631, 0.654, 17.21], [-8.669, 5.885, 17.044], [-10.361, 1.67, 17.035], [-11.19, 6.911, 16.991], [-13.111, 10.192, 15.821], [-12.079, 4.828, 15.821], [-1.342, 0.536, 15.821], [-2.374, 5.901, 15.821], [-4.026, 1.609, 15.821], [-5.059, 6.974, 15.821], [-6.71, 2.682, 15.821], [-7.743, 8.046, 15.821], [-9.394, 3.755, 15.821], [-10.427, 9.119, 15.821], [-12.595, 7.51, 14.619], [-11.562, 2.146, 14.619], [-2.891, 8.583, 14.619], [-1.858, 3.219, 14.619], [-5.575, 9.656, 14.619], [-4.542, 4.292, 14.619], [-8.259, 10.729, 14.619], [-7.227, 5.364, 14.619], [-8.878, 1.073, 14.619], [-9.911, 6.437, 14.619], [-11.769, 9.656, 13.076], [-10.737, 4.292, 13.076], [0.0, 0.0, 13.076], [-1.032, 5.364, 13.076], [-2.684, 1.073, 13.076], [-3.716, 6.437, 13.076], [-5.368, 2.146, 13.076], [-6.401, 7.51, 13.076], [-8.052, 3.219, 13.076], [-9.085, 8.583, 13.076], [-11.253, 6.974, 12.048], [-10.22, 1.609, 12.048], [-13.937, 8.046, 12.048], [-12.905, 2.682, 12.048], [-4.233, 9.119, 12.048], [-3.2, 3.755, 12.048], [-6.917, 10.192, 12.048], [-5.884, 4.828, 12.048], [-7.536, 0.536, 12.048], [-8.569, 5.901, 12.048], [-10.427, 9.119, 10.461], [-9.394, 3.755, 10.461], [-13.111, 10.192, 10.461], [-12.079, 4.828, 10.461], [-1.342, 0.536, 10.461], [-2.374, 5.901, 10.461], [-4.026, 1.609, 10.461], [-5.059, 6.974, 10.461], [-6.71, 2.682, 10.461], [-7.743, 8.046, 10.461], [-9.911, 6.437, 9.454], [-8.878, 1.073, 9.454], [-12.595, 7.51, 9.454], [-11.562, 2.146, 9.454], [-2.891, 8.583, 9.454], [-1.858, 3.219, 9.454], [-5.575, 9.656, 9.454], [-4.542, 4.292, 9.454], [-8.259, 10.729, 9.454], [-7.227, 5.364, 9.454], [-9.085, 8.583, 7.94], [-8.052, 3.219, 7.94], [-11.769, 9.656, 7.94], [-10.737, 4.292, 7.94], [0.0, 0.0, 7.94], [-1.032, 5.364, 7.94], [-2.684, 1.073, 7.94], [-3.716, 6.437, 7.94], [-5.368, 2.146, 7.94], [-6.401, 7.51, 7.94], [-8.569, 5.901, 7.0], [-7.536, 0.536, 7.0], [-11.253, 6.974, 7.0], [-10.22, 1.609, 7.0], [-13.937, 8.046, 7.0], [-12.905, 2.682, 7.0], [-4.233, 9.119, 7.0], [-3.2, 3.755, 7.0], [-6.917, 10.192, 7.0], [-5.884, 4.828, 7.0]]}, "structure_after_dft": {"cell_A": [[-2.065, 10.729, 0.0], [-12.388, 0.0, 0.0], [0.0, 0.0, 34.916]], "symbols": ["Bi", "Bi", "Se", "Se", "Se", "Bi", "Bi", "Se", "Se", "Se", "Bi", "Bi", "Se", "Se", "Se", "Bi", "Bi", "Se", "Se", "Se", "Bi", "Bi", "Se", "Se", "Se", "Bi", "Bi", "Se", "Se", "Se", "Bi", "Bi", "Se", "Se", "Se", "Bi", "Bi", "Se", "Se", "Se", "Bi", "Bi", "Se", "Se", "Se", "Ti", "Ti", "Ti", "Ti", "Ti", "Ti", "Ti", "Ti", "Ti", "Ti", "Ti", "Ti", "Ti", "Ti", "Ti", "Ti", "Ti", "Ti", "Ti", "Ti", "Ti", "Ti", "Ti", "Ti", "Ti", "Ti", "Ti", "Ti", "Ti", "Ti", "Ti", "Ti", "Ti", "Ti", "Ti", "Ti", "Ti", "Ti", "Ti", "Ti", "Ti", "Ti", "Ti", "Ti", "Ti", "Ti", "Ti", "Ti", "Ti", "Ti", "Ti", "Ti", "Ti", "Ti", "Ti", "Ti", "Ti", "Ti", "Ti", "Ti", "Ti", "Ti", "Ti", "Ti", "Ti", "Ti", "Ti", "Ti", "Ti", "Ti", "Ti", "Ti", "Ti", "Ti", "Ti", "Ti", "Ti", "Ti", "Ti", "Ti", "Ti", "Ti", "Ti", "Ti", "Ti", "Ti", "Ti", "Ti", "Ti", "Ti", "Ti", "Ti", "Ti", "Ti", "Ti", "Ti", "Ti", "Ti", "Ti", "Ti"], "positions_A": [[-13.175, 3.341, 26.366], [-12.001, 3.963, 21.118], [-13.129, 5.733, 24.338], [-14.625, 3.343, 19.07], [-10.914, 4.655, 27.833], [-15.15, 7.008, 26.144], [-13.269, 8.014, 22.702], [-15.116, 9.269, 24.205], [-14.95, 6.559, 20.605], [-13.186, 8.078, 27.779], [-17.343, 10.472, 26.332], [-15.422, 11.872, 21.134], [-17.029, 12.888, 24.446], [-17.501, 9.13, 19.191], [-15.066, 11.744, 27.862], [-8.968, 3.434, 26.099], [-7.122, 5.263, 22.445], [-9.06, 5.744, 24.272], [-9.229, 1.793, 19.269], [-6.863, 4.528, 27.668], [-11.07, 6.93, 26.369], [-7.934, 8.021, 21.298], [-11.027, 9.355, 24.054], [-11.977, 7.552, 19.258], [-8.956, 8.155, 27.737], [-13.134, 10.613, 26.197], [-11.184, 11.773, 22.81], [-13.157, 12.858, 24.268], [-13.239, 10.191, 20.619], [-11.099, 11.73, 27.798], [-4.819, 3.408, 26.05], [-2.545, 4.11, 22.433], [-4.921, 5.78, 23.975], [-5.492, 4.655, 19.441], [-2.895, 4.527, 27.733], [-6.942, 6.922, 26.131], [-5.526, 9.575, 22.228], [-6.927, 9.454, 24.542], [-9.161, 5.79, 19.328], [-4.885, 8.105, 27.773], [-9.067, 10.637, 26.266], [-6.288, 12.37, 21.216], [-9.063, 12.868, 24.145], [-8.426, 10.701, 19.271], [-6.965, 11.793, 27.745], [-0.067, -0.097, 18.379], [-0.985, 5.441, 18.667], [-2.688, 0.964, 18.54], [-3.774, 6.664, 18.468], [-5.294, 2.139, 18.476], [-6.666, 7.173, 18.569], [-7.793, 3.624, 18.413], [-9.155, 8.423, 18.551], [-10.77, 3.99, 18.472], [-11.811, 9.915, 18.478], [-13.759, 8.024, 17.196], [-13.004, 2.702, 17.159], [-4.048, 9.03, 16.967], [-3.389, 3.846, 17.009], [-6.883, 10.076, 17.264], [-5.919, 4.902, 16.948], [-7.628, 0.656, 17.19], [-8.465, 5.819, 16.913], [-10.366, 1.692, 17.012], [-11.047, 6.825, 17.075], [-13.111, 10.192, 15.9], [-12.079, 4.828, 15.9], [-1.342, 0.536, 15.9], [-2.374, 5.901, 15.9], [-4.026, 1.609, 15.9], [-5.059, 6.974, 15.9], [-6.71, 2.682, 15.9], [-7.743, 8.046, 15.9], [-9.394, 3.755, 15.9], [-10.427, 9.119, 15.9], [-12.595, 7.51, 14.619], [-11.562, 2.146, 14.619], [-2.891, 8.583, 14.619], [-1.858, 3.219, 14.619], [-5.575, 9.656, 14.619], [-4.542, 4.292, 14.619], [-8.259, 10.729, 14.619], [-7.227, 5.364, 14.619], [-8.878, 1.073, 14.619], [-9.911, 6.437, 14.619], [-11.769, 9.656, 13.072], [-10.737, 4.292, 13.072], [0.0, 0.0, 13.072], [-1.032, 5.364, 13.072], [-2.684, 1.073, 13.072], [-3.716, 6.437, 13.072], [-5.368, 2.146, 13.072], [-6.401, 7.51, 13.072], [-8.052, 3.219, 13.072], [-9.085, 8.583, 13.072], [-11.253, 6.974, 12.087], [-10.22, 1.609, 12.087], [-13.937, 8.046, 12.087], [-12.905, 2.682, 12.087], [-4.233, 9.119, 12.087], [-3.2, 3.755, 12.087], [-6.917, 10.192, 12.087], [-5.884, 4.828, 12.087], [-7.536, 0.536, 12.087], [-8.569, 5.901, 12.087], [-10.427, 9.119, 10.494], [-9.394, 3.755, 10.494], [-13.111, 10.192, 10.494], [-12.079, 4.828, 10.494], [-1.342, 0.536, 10.494], [-2.374, 5.901, 10.494], [-4.026, 1.609, 10.494], [-5.059, 6.974, 10.494], [-6.71, 2.682, 10.494], [-7.743, 8.046, 10.494], [-9.911, 6.437, 9.5], [-8.878, 1.073, 9.5], [-12.595, 7.51, 9.5], [-11.562, 2.146, 9.5], [-2.891, 8.583, 9.5], [-1.858, 3.219, 9.5], [-5.575, 9.656, 9.5], [-4.542, 4.292, 9.5], [-8.259, 10.729, 9.5], [-7.227, 5.364, 9.5], [-9.085, 8.583, 7.96], [-8.052, 3.219, 7.96], [-11.769, 9.656, 7.96], [-10.737, 4.292, 7.96], [0.0, 0.0, 7.96], [-1.032, 5.364, 7.96], [-2.684, 1.073, 7.96], [-3.716, 6.437, 7.96], [-5.368, 2.146, 7.96], [-6.401, 7.51, 7.96], [-8.569, 5.901, 7.056], [-7.536, 0.536, 7.056], [-11.253, 6.974, 7.056], [-10.22, 1.609, 7.056], [-13.937, 8.046, 7.056], [-12.905, 2.682, 7.056], [-4.233, 9.119, 7.056], [-3.2, 3.755, 7.056], [-6.917, 10.192, 7.056], [-5.884, 4.828, 7.056]]}}], "notes_on_the_results": {"notes": ["in the first cell, the contact's top atoms have rearranged, by up to 0.87 Å over the learned potential's relaxation and DFT's, while the slab's underside was held flat, so the barriers and the step in the vacuum level include any change that this makes in the contact", "in the first cell, the atoms of the sheet's lowest plane lie from 0.68 to 1.86 Å over the contact's top plane, and the barriers are means over places that differ by up to 0.38 eV", "in the second cell, the contact's top atoms have rearranged, by up to 0.50 Å over the learned potential's relaxation and DFT's, while the slab's underside was held flat, so the barriers and the step in the vacuum level include any change that this makes in the contact", "in the second cell, the atoms of the sheet's lowest plane lie from 0.57 to 2.12 Å over the contact's top plane, and the barriers are means over places that differ by up to 0.46 eV", "in the slab's own method the sheet's conduction edge lies at +0.06 eV from the Fermi level, so with 0.1 eV of smearing electrons enter that band and hold the Fermi level there; the electron barrier uses HSE06's edge with its spin–orbit shift, which lies at −0.51 eV from that one", "a negative electron barrier means that there is none, and its size is overstated, by up to 0.51 eV, since in the slab's own method, which has no spin–orbit coupling, that band begins to fill so much later", "a bond in the sheet has changed by over 10%, so the barriers only say where the free sheet's edges would lie"]}, "run_times": ["starting structure from the learned potential PET-MAD, 2 runs (125 to 145 atoms): 137 to 153 s each on 16 vCPUs (AMD EPYC).", "r²SCAN+rVV10 relaxation in our DFT code, 2 runs (125 to 145 atoms): 3,337 to 3,924 s each on 60 vCPUs (Intel Xeon).", "r²SCAN+rVV10 single point in our DFT code, 2 runs (125 to 145 atoms): 300 to 782 s each on 60 vCPUs (AMD EPYC, Intel Xeon).", "r²SCAN+rVV10 single points on the whole and its two parts in our DFT code, 2 runs (125 to 145 atoms): 541 to 675 s each on 60 vCPUs (Intel Xeon).", "HSE06 run on the free sheet of Bi₂Se₃ for its spin–orbit shifts, without the coupling, started from r²SCAN, in our DFT code (5 atoms): 58 s on 16 vCPUs (Intel Xeon).", "HSE06 run on the free sheet of Bi₂Se₃ for its spin–orbit shifts, with the coupling, started from r²SCAN, in our DFT code (5 atoms): 725 s on 16 vCPUs (Intel Xeon)."]}